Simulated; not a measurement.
{"formula": "SrGeAs2", "space_group": "C2/c", "property": "refractive index and optical absorption", "method": {"name": "r²SCAN+rVV10 by independent particles, moved to HSE06's gap, without excitons, local fields, phonons or spin–orbit coupling", "program": "dft", "known_error": "In our tests on 54 crystals with direct gaps over 1.2 eV, it missed the refractive index measured below the gap by 3% on average, while Abbe numbers were about a quarter too high, and absorption near the edge was often only half the measured."}, "notes": ["The onsets share the error of HSE06's gap. In our tests on 150 semiconductors to which it gave 1 to 4 eV, HSE06 missed the measured gap by 0.3 eV on average, and was up to about 1 eV too narrow in ionic ones.", "Coordinates of k are in the reciprocal axes of the conventional cell."], "caution": "Some of these results are doubtful; see the notes after them.", "structure": {"cell": {"a": 10.929, "b": 10.863, "c": 14.434, "beta": 100.27}, "sites": [["Sr", "8f", 0.0176, 0.1708, 0.3935], ["Sr", "8f", 0.2079, 0.4514, 0.1232], ["Ge", "8f", 0.1027, 0.1881, 0.655], ["Ge", "8f", 0.1433, 0.4386, 0.8392], ["As", "4e", 0, 0.4102, 0.25], ["As", "4e", 0, 0.9449, 0.25], ["As", "8f", 0.0188, 0.3437, 0.9438], ["As", "8f", 0.1862, 0.0384, 0.5563], ["As", "8f", 0.2355, 0.1947, 0.2472]], "relaxed_in": "r²SCAN+rVV10", "starting_structure": "a calculated one from the Alexandria database"}, "values": {"refractive_index_at_long_wavelengths": 3.26, "electronic_permittivity": 10.6, "refractive_index_at_589_nm": 3.91, "refractive_index_at_589_nm_by_polarisation": {"perpendicular to the ab plane": 3.63, "along b": 4.05, "along a": 4.05}, "birefringence_at_long_wavelengths": 0.195, "birefringence_at_589_nm": 0.426, "abbe_number": null, "onset_of_direct_absorption_at_1_per_μm_eV": 1.39, "onset_above_band_gap_eV": 0.29, "onset_of_direct_absorption_at_10_per_μm_eV": 1.85, "direct_absorption_at_589_nm_per_μm": 14, "efficiency_of_an_ideal_solar_cell_0.5_μm_thick_by_direct_absorption_percent": 26.0}, "ground_state": {"method": "r²SCAN+rVV10", "program": "dft", "energy_above_hull_meV_per_atom": 52, "magnetic_order": "none"}, "notes_on_the_results": {"notes": ["Every transition is moved up by 0.32 eV, which makes the least direct gap 1.13 eV, as in HSE06. The band gap in HSE06 is 1.10 eV, and without phonons nothing is absorbed between the two.", "The transition across r²SCAN+rVV10's least direct gap, at a point near k = (0.01, 0, 0.12), is weak: its Kane energy 2|p|²/m is 0.11 eV, as a mean over polarisations. The first transition at that point whose mean Kane energy is 1 eV or more lies 0.32 eV higher.", "Some polarisation reaches 1 per μm at 1.36 eV, and at 1.52 eV all of them do, a spread of 0.16 eV. The first polarisation lies perpendicular to the bc plane and the last at 4° from c, 88° apart.", "Up to 8 eV, the mean ε₂, smoothed by 0.1 eV, has a peak of 15 at 4.4 eV.", "Light of 589 nm lies above the direct gap, so the index there is the real part of a complex one, which we haven't tested and which can change fast with the wavelength. The mean index doesn't rise from 656 nm to 486, where it is 3.83 and 3.67, so it has no Abbe number.", "Sunlight (AM1.5G) offers 44.3 mA/cm² above the band gap of 1.10 eV, of which a film 500 nm thick on a mirror, with no reflection at its front, absorbs 35.4. With only the radiative loss of a perfect absorber with that gap, a film's efficiency would be 26.0%.", "Spin–orbit coupling, which is left out, narrows the band gap by 0.05 eV, and may move the onsets by as much.", "The remaining notes are on the crystal's structure and ground state.", "At its size, the gap in r²SCAN+rVV10 is typically 20 to 40% too narrow, by our tests, and can be under half the real one."]}, "run_times": {"this_property": ["HSE06 single point with band energies (32 atoms, 16 k-points, bands at 4 k-points): 70 s on 32 vCPUs (AMD EPYC).", "r²SCAN+rVV10 single point with independent-particle optics (32 atoms, 48 k-points, 407 bands, k·p interpolation between the k-points): 97 s on 16 vCPUs (AMD EPYC).", "r²SCAN+rVV10 single point with independent-particle optics (32 atoms, 48 k-points, 1 k-point for the optics, 88 empty bands): 78 s on 16 vCPUs (AMD EPYC).", "Together these used 84 vCPU-minutes."]}}